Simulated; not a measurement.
{"series": "Ni(dmap)* → Ni(CH3N(CH2)CH2CH(CH3)O)* + H* (dmap is 1-dimethylamino-2-propoxide, C5H12NO), on the clean faces of conductors", "what_changes": "the face", "about": "These values are gathered from the members' own records, and the series may have further members that aren't given here. A pair of members is compared in the methods that have both. The methods disagree on it if two put it in opposite orders, each by more than any stated margin, and it's otherwise too close to tell if one is within that margin. Signs are counted likewise. A percentage is null where the mean size is within the margin. Agreement between methods doesn't show that they're right.", "quantities": [{"quantity": "the reaction's energy, in eV", "methods_and_checks": ["Plane-wave PAW DFT. rev-vdW-DF2 made the structures and vibrations, from starts that learned potentials proposed, and r²SCAN+rVV10, optB88-vdW and RPBE are single points on those structures. optB88-vdW is close kin to rev-vdW-DF2, so their agreement shows little, and RPBE has no dispersion, so it binds large fragments too weakly. A star marks what is adsorbed. Each fragment is alone in its cell on a clean face, where a film that grows is crowded and rough. Energies are electronic, with no zero-point energy unless they say so. Against 9 binding energies of H, O and small molecules on Ru, Rh and Ir, derived from measurements, the mean absolute error was 0.33 eV (29% of the mean size) in rev-vdW-DF2, 0.49 (43%) in r²SCAN+rVV10, 0.33 (29%) in optB88-vdW and 0.29 (25%) in RPBE. In rev-vdW-DF2, all of them were too strong. RPBE's error is mostly that of NH₃ and two alkanes, which it binds too weakly or not at all. In rev-vdW-DF2, 7 differences between them of over 0.2 eV (0.61 on average) were 25% off, and 100% had the right sign. So rev-vdW-DF2 missed our pass mark (0.2 eV and 25%, with differences under 50% off and 85% right in sign). Trends between faces are barely tested. No measured case had a halogen, a precursor or a large ligand, or was on Mo or a compound. In all 26 whole reactions that were checked against tabulated enthalpies (of metal halides, carbonyls and RuO₄), all four methods put the way from the gaseous precursor to the film too far uphill, by a mean 1.6 to 1.9 eV a molecule (47% to 57% of the mean size). Their spread doesn't show this error, and how it's shared among the steps is unknown."], "members": [{"member": "Ni(111)", "rev-vdW-DF2": 0.02, "r²SCAN+rVV10": 0.06, "optB88-vdW": 0.12, "RPBE": 0.45}, {"member": "δ-Ni₂Si(100)", "rev-vdW-DF2": 0.55, "r²SCAN+rVV10": 0.47, "optB88-vdW": 0.71, "RPBE": 0.79}], "agreement": {"margin": 0.05, "all methods but RPBE": {"on_each_member's_sign": {"agree": 1, "disagree": 0, "too_close_to_tell": 1}, "on_each_pair's_order": {"agree": 1, "disagree": 0}}, "all methods": {"on_each_member's_sign": {"agree": 1, "disagree": 0, "too_close_to_tell": 1}, "on_each_pair's_order": {"agree": 1, "disagree": 0}}, "r²SCAN+rVV10 against rev-vdW-DF2": {"on_each_member's_sign": {"agree": 1, "disagree": 0, "too_close_to_tell": 1}, "on_each_pair's_order": {"agree": 1, "disagree": 0}, "mean_difference": -0.02, "mean_absolute_difference_as_percent_of_the_mean_size": 21.1, "mean_absolute_difference_in_changes_between_members_as_percent_of_their_mean_size": 22.6}, "optB88-vdW against rev-vdW-DF2": {"on_each_member's_sign": {"agree": 1, "disagree": 0, "too_close_to_tell": 1}, "on_each_pair's_order": {"agree": 1, "disagree": 0}, "mean_difference": 0.13, "mean_absolute_difference_as_percent_of_the_mean_size": 45.6, "mean_absolute_difference_in_changes_between_members_as_percent_of_their_mean_size": 11.3}, "RPBE against rev-vdW-DF2": {"on_each_member's_sign": {"agree": 1, "disagree": 0, "too_close_to_tell": 1}, "on_each_pair's_order": {"agree": 1, "disagree": 0}, "mean_difference": 0.335, "mean_absolute_difference_as_percent_of_the_mean_size": 117.5, "mean_absolute_difference_in_changes_between_members_as_percent_of_their_mean_size": 35.8}}}, {"quantity": "the barrier, as the rise from the reactants to the highest of them, the top and the products, in eV", "methods_and_checks": ["Plane-wave PAW DFT. rev-vdW-DF2 made the structures and vibrations, from starts that learned potentials proposed, and r²SCAN+rVV10, optB88-vdW and RPBE are single points on those structures. optB88-vdW is close kin to rev-vdW-DF2, so their agreement shows little, and RPBE has no dispersion, so it binds large fragments too weakly. A star marks what is adsorbed. Each fragment is alone in its cell on a clean face, where a film that grows is crowded and rough. Energies are electronic, with no zero-point energy unless they say so. Against 15 barriers of small molecules on Ru, Rh, Ir and NiAl, derived from measurements (three are those of functionals that match molecular beams, one of them RPBE), the mean absolute error was 0.41 eV (46% of the mean size) in rev-vdW-DF2, 0.50 (55%) in r²SCAN+rVV10, 0.35 (39%) in optB88-vdW and 0.16 (18%) in RPBE. On average rev-vdW-DF2 put the 7 from the gas 0.56 eV (77%) too low, the 5 splittings on the surface 0.29 eV (31%) too low and the 3 recombinations 0.28 eV (22%) too high. In rev-vdW-DF2, 29 differences between them of over 0.2 eV (0.87 on average) were 58% off, and 86% had the right sign. So rev-vdW-DF2 missed our pass mark (0.2 eV and 25%, with differences under 50% off and 85% right in sign). RPBE met it. Trends between faces are barely tested. No measured case had a halogen, a precursor or a large ligand, or was on Mo or a silicide. In all 26 whole reactions that were checked against tabulated enthalpies (of metal halides, carbonyls and RuO₄), all four methods put the way from the gaseous precursor to the film too far uphill, by a mean 1.6 to 1.9 eV a molecule (47% to 57% of the mean size). Their spread doesn't show this error, and how it's shared among the steps is unknown."], "members": [{"member": "Ni(111)", "rev-vdW-DF2": 1.22, "r²SCAN+rVV10": 1.27, "optB88-vdW": 1.3, "RPBE": 1.58}, {"member": "δ-Ni₂Si(100)", "rev-vdW-DF2": 1.14, "r²SCAN+rVV10": 1.07, "optB88-vdW": 1.33, "RPBE": 1.43}], "agreement": {"margin": 0.05, "all methods but RPBE": {"on_each_member's_sign": {"agree": 2, "disagree": 0}, "on_each_pair's_order": {"agree": 0, "disagree": 0, "too_close_to_tell": 1}}, "all methods": {"on_each_member's_sign": {"agree": 2, "disagree": 0}, "on_each_pair's_order": {"agree": 0, "disagree": 0, "too_close_to_tell": 1}}, "r²SCAN+rVV10 against rev-vdW-DF2": {"on_each_member's_sign": {"agree": 2, "disagree": 0}, "on_each_pair's_order": {"agree": 1, "disagree": 0}, "mean_difference": -0.01, "mean_absolute_difference_as_percent_of_the_mean_size": 5.1, "mean_absolute_difference_in_changes_between_members_as_percent_of_their_mean_size": 150.0}, "optB88-vdW against rev-vdW-DF2": {"on_each_member's_sign": {"agree": 2, "disagree": 0}, "on_each_pair's_order": {"agree": 0, "disagree": 0, "too_close_to_tell": 1}, "mean_difference": 0.135, "mean_absolute_difference_as_percent_of_the_mean_size": 11.4, "mean_absolute_difference_in_changes_between_members_as_percent_of_their_mean_size": 137.5}, "RPBE against rev-vdW-DF2": {"on_each_member's_sign": {"agree": 2, "disagree": 0}, "on_each_pair's_order": {"agree": 1, "disagree": 0}, "mean_difference": 0.325, "mean_absolute_difference_as_percent_of_the_mean_size": 27.5, "mean_absolute_difference_in_changes_between_members_as_percent_of_their_mean_size": 87.5}}}]}